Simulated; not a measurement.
{"material": "amorphous Zr₇₃Hf₁₉Si₈ oxide", "nominal_atomic_percent": {"Hf": 6.33, "O": 66.67, "Si": 2.67, "Zr": 24.33}, "how_its_cells_were_made": "The learned potential PET-MAD-S 1.6 cooled 6 melts of about 100 atoms (starting temperature 3400 to 4100 K) at 76 to 260 K/ps, with its pressure corrected to DFT's, to 45% of their starting temperature, and then to 300 K in a few ps. VASP, in r²SCAN+rVV10 without spin, then relaxed each glass's atoms and volume at 0 K. Springs kept the hot anions from pairing. So fast a quench leaves more disorder than a real glass has, and the composition may really crystallise or unmix.", "cell": "Number 5 of 6. One cell's values scatter about the glass's.", "atoms_in_the_cell": {"Hf": 7, "O": 68, "Si": 2, "Zr": 25}, "structure": {"method": "A learned potential's quench, last relaxed in r²SCAN+rVV10 by our DFT code.", "cubic_cell_side_angstrom": 10.856, "positions_angstrom": {"Hf": [[6.14, 9.85, 0.86], [9.24, 8.16, 5.85], [4.58, 3.74, 1.45], [4.94, 6.77, 10.81], [9.21, 6.66, 10.77], [8.11, 1.1, 9.33], [1.68, 7.4, 10.79]], "O": [[0.61, 10.24, 7.69], [7.68, 2.95, 9.1], [10.65, 9.55, 2.92], [5.88, 8.97, 7.36], [3.49, 9.12, 4.25], [6.67, 1.54, 5.76], [0.24, 5.8, 10.17], [10.71, 2.79, 5.54], [9.19, 6.07, 1.96], [5.35, 2.18, 2.65], [2.54, 0.68, 2.96], [1.09, 0.57, 5.11], [5.87, 8.59, 9.97], [6.79, 3.94, 6.57], [2.24, 4.42, 9.15], [0.32, 3.18, 10.36], [8.67, 10.13, 5.07], [8.63, 8.29, 9.91], [1.53, 2.14, 7.8], [10.75, 7.74, 0.86], [4.8, 4.26, 5.02], [3.09, 3.74, 3.03], [4.46, 10.27, 1.99], [1.03, 0.58, 0.75], [9.98, 0.67, 9.9], [6.78, 0.07, 2.79], [4.7, 4.75, 10.45], [8.25, 2.68, 3.9], [3.27, 9.01, 7.19], [2.07, 6.25, 7.02], [3.36, 7.13, 9.46], [7.27, 0.7, 0.26], [3.42, 2.37, 0.28], [7.41, 5.23, 3.64], [5.8, 6.18, 8.87], [8.94, 1.25, 7.19], [8.51, 9.16, 7.43], [6.46, 3.39, 0.73], [10.48, 6.9, 6.78], [2.56, 0.36, 9.46], [1.77, 7.97, 2.8], [4.34, 1.19, 7.77], [5.74, 7.33, 4.16], [8.94, 3.37, 1.45], [0.81, 8.28, 9.15], [8.33, 5.79, 9.16], [4.85, 6.45, 6.51], [3.12, 6.59, 1.05], [5.11, 5.61, 2.15], [0.52, 8.72, 5.34], [9.2, 0.81, 2.04], [5.7, 10.08, 5.14], [4.34, 3.71, 7.92], [3.8, 1.71, 5.01], [7.79, 8.72, 1.68], [8.83, 7.81, 3.87], [3.16, 6.2, 4.28], [0.34, 2.89, 2.77], [10.73, 4.32, 7.94], [0.09, 5.63, 3.94], [9.11, 4.72, 5.48], [5.36, 8.01, 1.58], [2.24, 9.28, 0.25], [6.63, 0.18, 8.41], [7.07, 6.19, 0.45], [2.14, 4.02, 5.34], [4.79, 10.82, 10.48], [7.62, 7.01, 6.44]], "Si": [[0.61, 4.42, 9.37], [3.35, 4.62, 4.39]], "Zr": [[9.38, 4.38, 3.25], [1.54, 9.81, 3.88], [7.31, 7.72, 8.53], [1.68, 2.31, 4.15], [0.76, 10.29, 9.78], [3.06, 0.35, 0.79], [3.77, 7.39, 2.84], [7.21, 10.52, 6.48], [6.8, 4.56, 9.85], [10.53, 2.03, 1.02], [4.6, 10.21, 8.61], [8.66, 9.99, 3.03], [6.53, 5.62, 5.47], [0.18, 1.15, 6.86], [5.06, 2.61, 6.34], [1.33, 8.18, 7.2], [4.69, 8.36, 5.78], [7.38, 2.01, 1.99], [4.8, 0.45, 3.71], [3.05, 2.42, 9.01], [8.41, 2.85, 5.88], [7.02, 6.83, 2.46], [10.66, 7.38, 2.87], [3.74, 5.68, 8.1], [0.29, 5.02, 6.13]]}}, "density": {"method": "The volume that VASP's r²SCAN+rVV10 gave after the learned potential's quench.", "known_error": "It was 4% from the measured density (root mean square) in 45 oxide glasses and dense films.", "g_per_cm3": 6.07}, "thermal_conductivity": {"method": "Calculated by the harmonic theory of Allen and Feldman, in r²SCAN+rVV10 without spin, by our plane-wave PAW DFT code. That relaxed the cell's atoms again at its volume, to 0.003 eV/Å, and found its force constants by perturbation theory, at 500 eV and Γ. They were interpolated to 4×4×4 wavevectors, with the long-ranged forces of the Born charges. A mode's diffusivity sums its couplings to the others by the heat flux, and we gave that sum's delta function a Gaussian's standard deviation of 1.1 meV, which is four spacings of the lower half of the modes. The modes have Bose–Einstein statistics, and the structure is frozen at every temperature. Anharmonicity, the long free paths of sound waves, any electrons' heat and a film's interfaces are left out.", "known_error": "It usually reads low, and it failed its check on films. For about 55 bulk oxide glasses at room temperature, it gave a median 0.8 of the measured value, and 0.65 to 1.1 for eight in ten. About a quarter of those were measured as diffusivities, which we multiplied by our own heat capacities. For 19 oxide and nitride films the median was 0.8 too, but that range was 0.5 to 1.6, and it predicted the changes between one laboratory's films no better than assuming none. In–Zn and In–Ga–Zn oxides read 0.45 to 0.75, and no oxide of Hf or Zr could be checked. Other temperatures are nearly unchecked, and the cold values can be much lower still, as Si₃N₄'s was at 100 K.", "at_300_k_w_per_m_k": 0.921, "along_x_y_and_z_at_300_k_w_per_m_k": [0.913, 0.942, 0.908], "by_temperature_w_per_m_k": {"100 K": 0.433, "150 K": 0.62, "200 K": 0.756, "250 K": 0.853, "300 K": 0.921, "400 K": 1.01, "500 K": 1.05, "600 K": 1.08}}, "dielectric_response": {"method": "Perturbation theory in r²SCAN+rVV10 by our DFT code, on a shifted 2×2×2 mesh, with the ions' part from the harmonic modes at Γ. One soft mode can dominate that part in a cell.", "known_error": "These weren't themselves checked against measurements. In 356 oxide cells both constants were a median 2% above those of a method in VASP, whose static constant erred by about 25% against measured oxides. That one was 1.6 to 1.8 times too high for five of nine films with much La or Zr, and only 0.4 to 0.6 of the four highest measured constants, those of Nb₂O₅, SrTa₂O₆, LaLuO₃ and a bismuth borate.", "electronic_dielectric_constant": 4.45, "static_dielectric_constant": 19.3, "mean_born_charges_e": {"Hf": 4.96, "O": -2.5, "Si": 3.72, "Zr": 5.11}}, "notes_on_the_results": {"remarks": ["1 of the 6 melts showed Bragg peaks at first, and ended amorphous only when cooled again, faster."]}, "run_times": ["r²SCAN+rVV10 relaxation, perturbation theory with a field and Allen–Feldman sums in our DFT code (102 atoms): 627 s on 16 vCPUs (AMD EPYC)."]}